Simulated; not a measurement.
{"formula": "CsNiPdF5", "space_group": "Imma", "property": "lattice thermal conductivity", "of": {"temperature_K": 600}, "method": {"name": "the phonons' Boltzmann equation with three-phonon, four-phonon and isotope scattering but none by spins, and wave-like tunnelling between branches, on forces from r²SCAN+U", "program": "The DFT code, phono3py 4.13 and FourPhonon 1.3, with our own scripts for the force constants", "known_error": "In our tests near 300 K, some in PBEsol, crystals that were too anharmonic for this method or had imaginary modes came out at 0.3 to 4 times the measured value."}, "notes": ["The crystal is taken as perfectly ordered, and any mixing of its elements on one kind of site, as in a solid solution, would usually lower the conductivity, and greatly if their masses differ widely.", "The forces are those of the antiferromagnetic state that was calculated, at 0 K. Heat that the spins carry is left out, and so is their scattering of phonons. That scattering would lower the lattice's part, above all where the spins are disordered. In our test at 300 K, MnF₂, MnO and MnTe, and NiO and Fe₂O₃ with a U, came out at 0.7 to 1.4 times their measured conductivities, but Cr₂O₃ at 3.4 times.", "An element's sites are numbered in the order in which the structure lists them.", "Wavevectors q are in the reciprocal axes of the conventional cell.", "The remaining notes are on the crystal's structure and ground state.", "In our tests on five chlorides and bromides, the gap in r²SCAN with a U was up to 1.5 eV too narrow. We have tested no fluoride, whose gap may be several eV too narrow.", "r²SCAN+U can choose the wrong magnetic order, or give one to a crystal that really has none."], "caution": "Some of these results are doubtful; see the notes after them.", "structure": {"cell": {"a": 6.464, "b": 7.544, "c": 10.553}, "sites": [["Cs", "4e", 0, 0.25, 0.6179], ["Ni", "4a", 0, 0, 0], ["Pd", "4c", 0.25, 0.25, 0.25], ["F", "4e", 0, 0.25, 0.9308], ["F", "16j", 0.2291, 0.0638, 0.1196]], "relaxed_in": "r²SCAN+U (U = 2.4 eV on Ni)", "starting_structure": "a calculated one from the Materials Project"}, "values": {"conductivity_W_per_m_K": null}, "ground_state": {"method": "r²SCAN+U", "program": "dft", "energy_above_hull_meV_per_atom": 0, "magnetic_order": "antiferromagnetic"}, "notes_on_the_results": {"notes": ["The conductivity isn't settled, since in displacements as large as thermal motion's at 600 K the cubic forces are 30.4% of the harmonic ones, and we trust force constants of the lattice at rest only up to 30%. The fitted force constants give no imaginary phonon.", "Its phonons' widths are on average 18.3% of their frequencies, counting none as over 100%, where we trust this perturbation theory only up to 8%. Without four-phonon scattering, whose calculated rates are unsure once they are so high, the mean width would be 9.3%. The solution itself came to 0.76 W/(m K), as a mean over directions. That and the figures below may be far off, and count as no values. In our tests, crystals that were too anharmonic mostly came out at 0.4 to 0.9 times their measured conductivities, but CuI at 4 times. The force constants were fitted to the forces in 86 randomly displaced supercells, with Born charges found by perturbation theory with PBEsol+U, on the crystal as relaxed in that, with a U of 6.2 eV on Ni.", "By direction, the solution came to 0.43 W/(m K) along a, 0.96 along b and 0.89 along c.", "The heat capacity is 2.48 MJ/(m³ K). In displacements as large as classical thermal motion's, the cubic forces are 30% of the harmonic ones. The strongest bonds set that figure, which says little of a loosely held atom. Over all the modes, most of which carry little heat, the phonons' widths are on average 18.3% of their frequencies, and would be 9.3% without four-phonon scattering. Four-phonon collisions make 40% of the scattering of those that carry the heat.", "Half of the heat is carried by phonons below 123 cm⁻¹, and nine tenths below 364, in a spectrum that reaches 591 and whose widest gap runs from 417 to 449. Half is carried by free paths of over 0.45 nm, in modes that hold 9.2% of the heat capacity. Half is carried by phonons that are faster than 1.6 km/s, and half by those that live longer than 0.29 ps. These medians follow whichever modes still carry the heat, so more scattering can raise them. Those figures are of the mean over directions. In the worst one, half of the heat is carried by modes that hold 2.8% of the heat capacity, and the carriers' velocities have a median component that way of 1.1 km/s, and their lifetimes a median of 0.37 ps. In the best, those are 5.4%, 1.3 km/s and 0.29 ps.", "By frequency, in steps of 100 cm⁻¹ from zero, the shares of the heat are 45, 19, 17, 10, 3 and 5%. By branch, counted from the lowest at each wavevector, the first 6 carry 6, 8, 8, 6, 5 and 2%, and the other 42 together 65%.", "These are the 8 modes with the largest shares of the heat on this mesh of 490 wavevectors, each with its number of equivalent wavevectors, its frequency, speed and lifetime, and their joint share: branch 3 at q = (1/7, 0, 0), ×2, 22 cm⁻¹, 2.9 km/s, 5.2 ps, 2.1%; branch 2 at q = (0, 0, 1/5), ×2, 17 cm⁻¹, 2.5 km/s, 8.0 ps, 2.1%; branch 3 at q = (0, 1/7, 0), ×2, 31 cm⁻¹, 4.6 km/s, 1.5 ps, 1.2%; branch 3 at q = (0, 0, 1/5), ×2, 25 cm⁻¹, 3.3 km/s, 2.7 ps, 1.2%; branch 1 at q = (1/7, 0, 1/5), ×4, 18 cm⁻¹, 1.7 km/s, 3.9 ps, 0.8%; branch 5 at q = (1/7, 1/7, 1/5), ×8, 50 cm⁻¹, 3.6 km/s, 0.42 ps, 0.7%; branch 2 at q = (0, 1/7, 1/5), ×4, 20 cm⁻¹, 1.9 km/s, 2.8 ps, 0.7%; branch 1 at q = (1/7, 0, 0), ×2, 7 cm⁻¹, 1.1 km/s, 12 ps, 0.7%. The modes nearest Γ also stand for the longer waves that the mesh misses, so their shares, and those of the lowest frequencies, depend on the mesh. The four-phonon rates are sampled at random, so the lifetime and share of a mode that is scattered mostly that way can be far off.", "It would be 33% higher without four-phonon scattering, the same with one isotope of each element, and 1% lower by relaxation times, which treat every collision as resisting the flow. Tunnelling between modes gives 63% of it, or 0.48 W/(m K), which is left out of the shares of the heat above. Our own correction for the longest sound waves, which phono3py's mesh samples poorly, gives 2% of the conductivity. In grains of 100 nm, whose walls scatter every phonon, it is 0.75 W/(m K), or 99% as much. That includes 0.48 W/(m K) of tunnelling, which was calculated again with the walls' scattering added to the modes' widths. Of the heat in those grains, tunnelling aside, half is carried below 128 cm⁻¹ and nine tenths below 365, and the lowest three branches carry 21%. With tunnelling, the conductivity within such a grain is 0.42 W/(m K) along a, 0.96 along b and 0.88 along c. Tunnelling isn't calculated again for the mean values without four-phonon scattering and with one isotope of each element, but is held at 0.48 W/(m K).", "By the fitted force constants, the lowest optical mode at Γ is 28 cm⁻¹, moving the atoms mostly along c, with 66% of its kinetic energy on Cs, 14% on Pd and 13% on F (11% on F2); and the lowest mode of the waves that double the cell, at the zone-boundary point q = (0, 0, 1), is 17 cm⁻¹, with 52% of its kinetic energy on F (45% on F2), 29% on Cs and 18% on Ni. Under 40 cm⁻¹ the fit can be off by tens of cm⁻¹, and can hide a weak instability. A mode can be low because its atoms are heavy, so these shares needn't show which atom is held most loosely.", "At 600 K its phonons are strongly damped. Heat then also shifts their frequencies, which is left out, and can change the value by a third or more.", "In its harmonic spectrum, by frozen waves, a mode at Γ or on the zone's boundary is too soft, beside the calculation's noise, to be sure of its frequency or that it's real."]}, "run_times": {"this_property": ["Drawing of randomly displaced supercells: 2 s on 4 vCPUs (Intel Xeon).", "r²SCAN+U single point, 90 runs (spin-polarised): from 17 s (48 atoms, 9 k-points) to 87 s (80 atoms, 12 k-points) on 16 vCPUs (AMD EPYC), summing to 71 min.", "PBEsol+U single point (16 atoms, 45 k-points, spin-polarised): 13 s on 4 vCPUs (AMD EPYC).", "PBEsol+U single point, 2 runs (16 atoms, spin-polarised): 13 s (144 k-points) and 14 s (192 k-points) on 16 vCPUs (AMD EPYC).", "PBEsol+U relaxation (16 atoms, 72 k-points, spin-polarised, 5 steps): 8 s on 16 vCPUs (AMD EPYC).", "PBEsol+U single point with band energies, 2 runs (16 atoms, 144 k-points, spin-polarised): 12 s (bands at 11 k-points) and 30 s (bands at 164 k-points) on 16 vCPUs (AMD EPYC).", "PBEsol+U DFPT permittivity and Born charges with their ground state (16 atoms, 96 k-points, further k-points of its own for the field's response, spin-polarised): 2.1 min on 16 vCPUs (AMD EPYC).", "phono3py and FourPhonon, phonon Boltzmann transport with three-phonon scattering and randomly sampled four-phonon processes, after a fit of force constants to given forces (16 atoms, 490 three-phonon q-points): 4.7 min on 16 vCPUs (AMD EPYC).", "Together these used 21 vCPU-hours."]}}